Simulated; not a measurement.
{"formula": "Rb2LiDyBr6", "space_group": "Fm-3m", "property": "band gap under pressure", "method": {"name": "r²SCAN+rVV10, from cells of slightly less and more volume with the shape and atoms relaxed, at 0 K", "program": "our DFT code", "known_error": "In our tests of r²SCAN on nine mostly stiff crystals without moments, the gap's dE/d ln V was on average 1.0 eV from the measured one and its dE/dP 7 meV per GPa, though a soft crystal's error per GPa can be many times that; none of those tests used our PAW files with 4f in the core."}, "notes": ["With 4f held in the core, the band edges are those of the other electrons, and the real crystal may have a 4f level between them.", "The remaining notes are on the crystal's structure and ground state.", "Dy is calculated as trivalent, with its 4f electrons held in the core, so their moment and levels are left out. Its PAW file is pslibrary's, regenerated with an added f projector that was set by agreement with VASP.", "The gap in r²SCAN+rVV10 is usually too narrow, but the 4f levels that are left out, above all Pr's and Tb's, can really lie inside a wide gap, and make the real one narrower still."], "caution": "Some of these results are doubtful; see the notes after them.", "structure": {"cell": {"a": 10.848}, "sites": [["Rb", "8c", 0.25, 0.25, 0.25], ["Li", "4a", 0, 0, 0], ["Dy", "4b", 0.5, 0.5, 0.5], ["Br", "24e", 0.246, 0, 0]], "relaxed_in": "r²SCAN+rVV10", "starting_structure": "a measured one from the Crystallography Open Database"}, "values": {"gap_slope_with_pressure_meV_per_GPa": -39.6, "gap_slope_with_log_volume_eV": 0.9, "least_direct_gap_slope_with_log_volume_eV": 0.9, "hydrostatic_bulk_modulus_GPa": 22.8}, "ground_state": {"method": "r²SCAN+rVV10", "program": "our DFT code", "energy_above_hull_meV_per_atom": 11, "band_gap_eV": 4.65, "magnetic_order_without_4f_moments": "none"}, "notes_on_the_results": {"notes": ["With 2% less and more volume (steps of 0.02 in ln V), and the shape and atoms relaxed, the pressure changes by +0.48 and −0.43 GPa, which is a bulk modulus of 22.8 GPa.", "The r²SCAN+rVV10 gap changes by −19 meV when squeezed and by +17 meV when stretched, so dE/d ln V is 0.90 eV and dE/dP is −39.6 meV per GPa.", "The gap stays direct, so the least direct gap has nearly the same slope.", "A slope of under 1 eV in the volume is within the method's error, so even its sign is unsure.", "The remaining notes are on the crystal's structure and ground state.", "The crystal's relaxation began in space group I4/mmm with 10 atoms in the primitive cell, and ended within 0.03 Å of the higher symmetry of space group Fm-3m."]}, "run_times": {"this_property": ["Our DFT code, r²SCAN+rVV10 relaxation in a fixed cell, 3 runs (10 atoms, 5×5×5 k-mesh): from 7 s (1 step) to 9 s (3 steps) on 16 vCPUs (AMD EPYC), summing to 25 s.", "Our DFT code, r²SCAN+rVV10 single point with band energies, 3 runs (10 atoms, 3×3×3 k-mesh, bands at 8 k-points): 8 s each on 4 vCPUs (AMD EPYC), summing to 24 s.", "Together these used 8.3 vCPU-minutes."]}}